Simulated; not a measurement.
{"series": "Core levels of the products of the adsorption of ZrCp(NMe2)3 on α-cristobalite SiO₂(101)", "what_changes": "how the surface is ended", "about": "These values are gathered from the members' own records, and the series may have further members that aren't given here. A pair of members is compared in the methods that have both. The methods disagree on it if two put it in opposite orders, each by more than any stated margin, and it's otherwise too close to tell if one is within that margin. Signs are counted likewise. A percentage is null where the mean size is within the margin. Agreement between methods doesn't show that they're right.", "quantities": [{"quantity": "Zr 3d5/2 binding energy from the clean face's vacuum level, in eV", "methods_and_checks": ["Plane-wave PAW DFT in VASP 6.6.1, as the difference of total energies with and without a core hole, corrected on a surface for the hole's periodic images. Each functional takes the same structure, which r²SCAN+rVV10 in our DFT code relaxed, mostly from a learned potential's proposal. Each element's binding energies are tied to one measured line, so the functionals' agreement on their size shows little, and it's their changes between members that test them. The runs have a frozen core, and on our test molecules r²SCAN's 2p shifts of Al, Si, P and S were on average 6 to 7% larger than all-electron PySCF's, by up to 0.6 eV, and some metals' were off by as large a share or more. A small shift whose initial- and final-state parts nearly cancel can be off by a larger one. A member with unlike atoms of an element gives the sort that its note names. Unless the quantity names an element, that atom can be of another element from one member to the next, as the one that binds comes first. Outside metals each face has its own zero, its vacuum level, so a change of binding energy between faces includes that of their potentials, and spectra wouldn't show it as it stands. Members can differ in their site and coverage, and their own records have the known errors."], "members": [{"member": "α-cristobalite SiO₂(101) with 4.9 F per nm²", "note": "3d5/2 of Zr in C9H17N2Zr, bonded to 2 N and 5 C, and to F of the surface; its sort is unchecked against measurements", "r²SCAN": 186.44, "HSE06": 186.4, "PBEsol": 186.14}, {"member": "α-cristobalite SiO₂(101) with 4.9 single silanols per nm²", "note": "3d5/2 of Zr in C11H24N3Zr, bonded to 3 N and 5 C, and to O of the surface; its sort is unchecked against measurements", "r²SCAN": 186.46, "HSE06": 186.41, "PBEsol": 186.14}], "agreement": {"margin": 0.1, "all methods": {"on_each_member's_sign": {"agree": 2, "disagree": 0}, "on_each_pair's_order": {"agree": 0, "disagree": 0, "too_close_to_tell": 1}}, "HSE06 against r²SCAN": {"on_each_member's_sign": {"agree": 2, "disagree": 0}, "on_each_pair's_order": {"agree": 0, "disagree": 0, "too_close_to_tell": 1}, "mean_difference": -0.045, "mean_absolute_difference_as_percent_of_the_mean_size": 0.0, "mean_absolute_difference_in_changes_between_members_as_percent_of_their_mean_size": null}, "PBEsol against r²SCAN": {"on_each_member's_sign": {"agree": 2, "disagree": 0}, "on_each_pair's_order": {"agree": 0, "disagree": 0, "too_close_to_tell": 1}, "mean_difference": -0.31, "mean_absolute_difference_as_percent_of_the_mean_size": 0.2, "mean_absolute_difference_in_changes_between_members_as_percent_of_their_mean_size": null}}}, {"quantity": "shift from free ZrCp(NMe2)3's Zr bonded to 3 N and 5 C, in eV", "methods_and_checks": ["Plane-wave PAW DFT in VASP 6.6.1, as the difference of total energies with and without a core hole, corrected on a surface for the hole's periodic images. Each functional takes the same structure, which r²SCAN+rVV10 in our DFT code relaxed, mostly from a learned potential's proposal. Each element's binding energies are tied to one measured line, so the functionals' agreement on their size shows little, and it's their changes between members that test them. The runs have a frozen core, and on our test molecules r²SCAN's 2p shifts of Al, Si, P and S were on average 6 to 7% larger than all-electron PySCF's, by up to 0.6 eV, and some metals' were off by as large a share or more. A small shift whose initial- and final-state parts nearly cancel can be off by a larger one. A member with unlike atoms of an element gives the sort that its note names. Unless the quantity names an element, that atom can be of another element from one member to the next, as the one that binds comes first. Outside metals each face has its own zero, its vacuum level, so a change of binding energy between faces includes that of their potentials, and spectra wouldn't show it as it stands. Members can differ in their site and coverage, and their own records have the known errors."], "members": [{"member": "α-cristobalite SiO₂(101) with 4.9 F per nm²", "note": "3d5/2 of Zr in C9H17N2Zr, bonded to 2 N and 5 C, and to F of the surface; counted from free ZrCp(NMe2)3's Zr bonded to 3 N and 5 C; its sort is unchecked against measurements", "r²SCAN": 0.98, "HSE06": 1.0, "PBEsol": 0.95}, {"member": "α-cristobalite SiO₂(101) with 4.9 single silanols per nm²", "note": "3d5/2 of Zr in C11H24N3Zr, bonded to 3 N and 5 C, and to O of the surface; counted from free ZrCp(NMe2)3's Zr bonded to 3 N and 5 C; its sort is unchecked against measurements", "r²SCAN": 1.0, "HSE06": 1.01, "PBEsol": 0.95}], "agreement": {"margin": 0.1, "all methods": {"on_each_member's_sign": {"agree": 2, "disagree": 0}, "on_each_pair's_order": {"agree": 0, "disagree": 0, "too_close_to_tell": 1}}, "HSE06 against r²SCAN": {"on_each_member's_sign": {"agree": 2, "disagree": 0}, "on_each_pair's_order": {"agree": 0, "disagree": 0, "too_close_to_tell": 1}, "mean_difference": 0.015, "mean_absolute_difference_as_percent_of_the_mean_size": 1.5, "mean_absolute_difference_in_changes_between_members_as_percent_of_their_mean_size": null}, "PBEsol against r²SCAN": {"on_each_member's_sign": {"agree": 2, "disagree": 0}, "on_each_pair's_order": {"agree": 0, "disagree": 0, "too_close_to_tell": 1}, "mean_difference": -0.04, "mean_absolute_difference_as_percent_of_the_mean_size": 4.0, "mean_absolute_difference_in_changes_between_members_as_percent_of_their_mean_size": null}}}, {"quantity": "N 1s binding energy from the clean face's vacuum level, in eV", "methods_and_checks": ["Plane-wave PAW DFT in VASP 6.6.1, as the difference of total energies with and without a core hole, corrected on a surface for the hole's periodic images. Each functional takes the same structure, which r²SCAN+rVV10 in our DFT code relaxed, mostly from a learned potential's proposal. Each element's binding energies are tied to one measured line, so the functionals' agreement on their size shows little, and it's their changes between members that test them. The runs have a frozen core, and on our test molecules r²SCAN's 2p shifts of Al, Si, P and S were on average 6 to 7% larger than all-electron PySCF's, by up to 0.6 eV, and some metals' were off by as large a share or more. A small shift whose initial- and final-state parts nearly cancel can be off by a larger one. A member with unlike atoms of an element gives the sort that its note names. Unless the quantity names an element, that atom can be of another element from one member to the next, as the one that binds comes first. Outside metals each face has its own zero, its vacuum level, so a change of binding energy between faces includes that of their potentials, and spectra wouldn't show it as it stands. Members can differ in their site and coverage, and their own records have the known errors."], "members": [{"member": "α-cristobalite SiO₂(101) with 4.9 F per nm²", "note": "1s of N in C2H6N, bonded to 2 C, and to Si of the surface; its sort is unchecked against measurements", "r²SCAN": 404.55, "HSE06": 404.61, "PBEsol": 404.64}, {"member": "α-cristobalite SiO₂(101) with 4.9 single silanols per nm²", "note": "1s of N in C11H24N3Zr, bonded to H, 2 C and Zr; its sort is unchecked against measurements", "r²SCAN": 405.36, "HSE06": 405.43, "PBEsol": 405.39}], "agreement": {"margin": 0.1, "all methods": {"on_each_member's_sign": {"agree": 2, "disagree": 0}, "on_each_pair's_order": {"agree": 1, "disagree": 0}}, "HSE06 against r²SCAN": {"on_each_member's_sign": {"agree": 2, "disagree": 0}, "on_each_pair's_order": {"agree": 1, "disagree": 0}, "mean_difference": 0.065, "mean_absolute_difference_as_percent_of_the_mean_size": 0.0, "mean_absolute_difference_in_changes_between_members_as_percent_of_their_mean_size": 1.2}, "PBEsol against r²SCAN": {"on_each_member's_sign": {"agree": 2, "disagree": 0}, "on_each_pair's_order": {"agree": 1, "disagree": 0}, "mean_difference": 0.06, "mean_absolute_difference_as_percent_of_the_mean_size": 0.0, "mean_absolute_difference_in_changes_between_members_as_percent_of_their_mean_size": 7.4}}}, {"quantity": "shift from free ZrCp(NMe2)3's N bonded to 2 C and Zr, in eV", "methods_and_checks": ["Plane-wave PAW DFT in VASP 6.6.1, as the difference of total energies with and without a core hole, corrected on a surface for the hole's periodic images. Each functional takes the same structure, which r²SCAN+rVV10 in our DFT code relaxed, mostly from a learned potential's proposal. Each element's binding energies are tied to one measured line, so the functionals' agreement on their size shows little, and it's their changes between members that test them. The runs have a frozen core, and on our test molecules r²SCAN's 2p shifts of Al, Si, P and S were on average 6 to 7% larger than all-electron PySCF's, by up to 0.6 eV, and some metals' were off by as large a share or more. A small shift whose initial- and final-state parts nearly cancel can be off by a larger one. A member with unlike atoms of an element gives the sort that its note names. Unless the quantity names an element, that atom can be of another element from one member to the next, as the one that binds comes first. Outside metals each face has its own zero, its vacuum level, so a change of binding energy between faces includes that of their potentials, and spectra wouldn't show it as it stands. Members can differ in their site and coverage, and their own records have the known errors."], "members": [{"member": "α-cristobalite SiO₂(101) with 4.9 F per nm²", "note": "1s of N in C2H6N, bonded to 2 C, and to Si of the surface; counted from free ZrCp(NMe2)3's N bonded to 2 C and Zr (the mean of 3 such atoms, at 402.79 eV in r²SCAN, which lie from 402.59 to 402.92); its sort is unchecked against measurements", "r²SCAN": 1.75, "HSE06": 1.8, "PBEsol": 1.65}, {"member": "α-cristobalite SiO₂(101) with 4.9 single silanols per nm²", "note": "1s of N in C11H24N3Zr, bonded to H, 2 C and Zr; counted from free ZrCp(NMe2)3's N bonded to 2 C and Zr (the mean of 3 such atoms, at 402.79 eV in r²SCAN, which lie from 402.59 to 402.92); its sort is unchecked against measurements", "r²SCAN": 2.57, "HSE06": 2.62, "PBEsol": 2.4}], "agreement": {"margin": 0.1, "all methods": {"on_each_member's_sign": {"agree": 2, "disagree": 0}, "on_each_pair's_order": {"agree": 1, "disagree": 0}}, "HSE06 against r²SCAN": {"on_each_member's_sign": {"agree": 2, "disagree": 0}, "on_each_pair's_order": {"agree": 1, "disagree": 0}, "mean_difference": 0.05, "mean_absolute_difference_as_percent_of_the_mean_size": 2.3, "mean_absolute_difference_in_changes_between_members_as_percent_of_their_mean_size": 0.0}, "PBEsol against r²SCAN": {"on_each_member's_sign": {"agree": 2, "disagree": 0}, "on_each_pair's_order": {"agree": 1, "disagree": 0}, "mean_difference": -0.135, "mean_absolute_difference_as_percent_of_the_mean_size": 6.2, "mean_absolute_difference_in_changes_between_members_as_percent_of_their_mean_size": 8.5}}}, {"quantity": "C 1s binding energy from the clean face's vacuum level, in eV", "methods_and_checks": ["Plane-wave PAW DFT in VASP 6.6.1, as the difference of total energies with and without a core hole, corrected on a surface for the hole's periodic images. Each functional takes the same structure, which r²SCAN+rVV10 in our DFT code relaxed, mostly from a learned potential's proposal. Each element's binding energies are tied to one measured line, so the functionals' agreement on their size shows little, and it's their changes between members that test them. The runs have a frozen core, and on our test molecules r²SCAN's 2p shifts of Al, Si, P and S were on average 6 to 7% larger than all-electron PySCF's, by up to 0.6 eV, and some metals' were off by as large a share or more. A small shift whose initial- and final-state parts nearly cancel can be off by a larger one. A member with unlike atoms of an element gives the sort that its note names. Unless the quantity names an element, that atom can be of another element from one member to the next, as the one that binds comes first. Outside metals each face has its own zero, its vacuum level, so a change of binding energy between faces includes that of their potentials, and spectra wouldn't show it as it stands. Members can differ in their site and coverage, and their own records have the known errors."], "members": [{"member": "α-cristobalite SiO₂(101) with 4.9 F per nm²", "note": "1s of C in C2H6N, bonded to 3 H and N; its sort is unchecked against measurements", "r²SCAN": 291.24, "HSE06": 291.26, "PBEsol": 291.16}, {"member": "α-cristobalite SiO₂(101) with 4.9 single silanols per nm²", "note": "1s of C in C11H24N3Zr, bonded to 3 H and N; its sort is unchecked against measurements", "r²SCAN": 291.1, "HSE06": 291.13, "PBEsol": 291.01}], "agreement": {"margin": 0.1, "all methods": {"on_each_member's_sign": {"agree": 2, "disagree": 0}, "on_each_pair's_order": {"agree": 1, "disagree": 0}}, "HSE06 against r²SCAN": {"on_each_member's_sign": {"agree": 2, "disagree": 0}, "on_each_pair's_order": {"agree": 1, "disagree": 0}, "mean_difference": 0.025, "mean_absolute_difference_as_percent_of_the_mean_size": 0.0, "mean_absolute_difference_in_changes_between_members_as_percent_of_their_mean_size": 7.1}, "PBEsol against r²SCAN": {"on_each_member's_sign": {"agree": 2, "disagree": 0}, "on_each_pair's_order": {"agree": 1, "disagree": 0}, "mean_difference": -0.085, "mean_absolute_difference_as_percent_of_the_mean_size": 0.0, "mean_absolute_difference_in_changes_between_members_as_percent_of_their_mean_size": 7.1}}}, {"quantity": "shift from free ZrCp(NMe2)3's C bonded to 3 H and N, in eV", "methods_and_checks": ["Plane-wave PAW DFT in VASP 6.6.1, as the difference of total energies with and without a core hole, corrected on a surface for the hole's periodic images. Each functional takes the same structure, which r²SCAN+rVV10 in our DFT code relaxed, mostly from a learned potential's proposal. Each element's binding energies are tied to one measured line, so the functionals' agreement on their size shows little, and it's their changes between members that test them. The runs have a frozen core, and on our test molecules r²SCAN's 2p shifts of Al, Si, P and S were on average 6 to 7% larger than all-electron PySCF's, by up to 0.6 eV, and some metals' were off by as large a share or more. A small shift whose initial- and final-state parts nearly cancel can be off by a larger one. A member with unlike atoms of an element gives the sort that its note names. Unless the quantity names an element, that atom can be of another element from one member to the next, as the one that binds comes first. Outside metals each face has its own zero, its vacuum level, so a change of binding energy between faces includes that of their potentials, and spectra wouldn't show it as it stands. Members can differ in their site and coverage, and their own records have the known errors."], "members": [{"member": "α-cristobalite SiO₂(101) with 4.9 F per nm²", "note": "1s of C in C2H6N, bonded to 3 H and N; counted from free ZrCp(NMe2)3's C bonded to 3 H and N; its sort is unchecked against measurements", "r²SCAN": 0.43, "HSE06": 0.46, "PBEsol": 0.36}, {"member": "α-cristobalite SiO₂(101) with 4.9 single silanols per nm²", "note": "1s of C in C11H24N3Zr, bonded to 3 H and N; counted from free ZrCp(NMe2)3's C bonded to 3 H and N; its sort is unchecked against measurements", "r²SCAN": 0.29, "HSE06": 0.32, "PBEsol": 0.21}], "agreement": {"margin": 0.1, "all methods": {"on_each_member's_sign": {"agree": 2, "disagree": 0}, "on_each_pair's_order": {"agree": 1, "disagree": 0}}, "HSE06 against r²SCAN": {"on_each_member's_sign": {"agree": 2, "disagree": 0}, "on_each_pair's_order": {"agree": 1, "disagree": 0}, "mean_difference": 0.03, "mean_absolute_difference_as_percent_of_the_mean_size": 8.3, "mean_absolute_difference_in_changes_between_members_as_percent_of_their_mean_size": 0.0}, "PBEsol against r²SCAN": {"on_each_member's_sign": {"agree": 2, "disagree": 0}, "on_each_pair's_order": {"agree": 1, "disagree": 0}, "mean_difference": -0.075, "mean_absolute_difference_as_percent_of_the_mean_size": 20.8, "mean_absolute_difference_in_changes_between_members_as_percent_of_their_mean_size": 7.1}}}, {"quantity": "shift from free ZrCp(NMe2)3's C bonded to H, 2 C and Zr, in eV", "methods_and_checks": ["Plane-wave PAW DFT in VASP 6.6.1, as the difference of total energies with and without a core hole, corrected on a surface for the hole's periodic images. Each functional takes the same structure, which r²SCAN+rVV10 in our DFT code relaxed, mostly from a learned potential's proposal. Each element's binding energies are tied to one measured line, so the functionals' agreement on their size shows little, and it's their changes between members that test them. The runs have a frozen core, and on our test molecules r²SCAN's 2p shifts of Al, Si, P and S were on average 6 to 7% larger than all-electron PySCF's, by up to 0.6 eV, and some metals' were off by as large a share or more. A small shift whose initial- and final-state parts nearly cancel can be off by a larger one. A member with unlike atoms of an element gives the sort that its note names. Unless the quantity names an element, that atom can be of another element from one member to the next, as the one that binds comes first. Outside metals each face has its own zero, its vacuum level, so a change of binding energy between faces includes that of their potentials, and spectra wouldn't show it as it stands. Members can differ in their site and coverage, and their own records have the known errors."], "members": [{"member": "α-cristobalite SiO₂(101) with 4.9 F per nm²", "note": "1s of C in C9H17N2Zr, bonded to H, 2 C and Zr; counted from free ZrCp(NMe2)3's C bonded to H, 2 C and Zr; its sort is unchecked against measurements", "r²SCAN": 0.42, "HSE06": 0.44, "PBEsol": 0.4}, {"member": "α-cristobalite SiO₂(101) with 4.9 single silanols per nm²", "note": "1s of C in C11H24N3Zr, bonded to H, 2 C and Zr; counted from free ZrCp(NMe2)3's C bonded to H, 2 C and Zr; its sort is unchecked against measurements", "r²SCAN": 0.54, "HSE06": 0.54, "PBEsol": 0.5}], "agreement": {"margin": 0.1, "all methods": {"on_each_member's_sign": {"agree": 2, "disagree": 0}, "on_each_pair's_order": {"agree": 0, "disagree": 0, "too_close_to_tell": 1}}, "HSE06 against r²SCAN": {"on_each_member's_sign": {"agree": 2, "disagree": 0}, "on_each_pair's_order": {"agree": 0, "disagree": 0, "too_close_to_tell": 1}, "mean_difference": 0.01, "mean_absolute_difference_as_percent_of_the_mean_size": 2.1, "mean_absolute_difference_in_changes_between_members_as_percent_of_their_mean_size": 16.7}, "PBEsol against r²SCAN": {"on_each_member's_sign": {"agree": 2, "disagree": 0}, "on_each_pair's_order": {"agree": 0, "disagree": 0, "too_close_to_tell": 1}, "mean_difference": -0.03, "mean_absolute_difference_as_percent_of_the_mean_size": 6.2, "mean_absolute_difference_in_changes_between_members_as_percent_of_their_mean_size": 16.7}}}, {"quantity": "shift from the substrate's own line, of a surface atom that the species has changed, in eV", "methods_and_checks": ["Plane-wave PAW DFT in VASP 6.6.1, as the difference of total energies with and without a core hole, corrected on a surface for the hole's periodic images. Each functional takes the same structure, which r²SCAN+rVV10 in our DFT code relaxed, mostly from a learned potential's proposal. Each element's binding energies are tied to one measured line, so the functionals' agreement on their size shows little, and it's their changes between members that test them. The runs have a frozen core, and on our test molecules r²SCAN's 2p shifts of Al, Si, P and S were on average 6 to 7% larger than all-electron PySCF's, by up to 0.6 eV, and some metals' were off by as large a share or more. A small shift whose initial- and final-state parts nearly cancel can be off by a larger one. A member with unlike atoms of an element gives the sort that its note names. Unless the quantity names an element, that atom can be of another element from one member to the next, as the one that binds comes first. Outside metals each face has its own zero, its vacuum level, so a change of binding energy between faces includes that of their potentials, and spectra wouldn't show it as it stands. Members can differ in their site and coverage, and their own records have the known errors."], "members": [{"member": "α-cristobalite SiO₂(101) with 4.9 F per nm²", "note": "2p3/2 of surface Si bonded to 3 O, and to N of the species; its sort is unchecked against measurements", "r²SCAN": -1.0, "HSE06": -1.0, "PBEsol": -0.96}, {"member": "α-cristobalite SiO₂(101) with 4.9 single silanols per nm²", "note": "1s of surface O bonded to Si, and to Zr of the species; its sort is unchecked against measurements", "r²SCAN": -1.84, "HSE06": -1.86, "PBEsol": -1.76}], "agreement": {"margin": 0.1, "all methods": {"on_each_member's_sign": {"agree": 2, "disagree": 0}, "on_each_pair's_order": {"agree": 1, "disagree": 0}}, "HSE06 against r²SCAN": {"on_each_member's_sign": {"agree": 2, "disagree": 0}, "on_each_pair's_order": {"agree": 1, "disagree": 0}, "mean_difference": -0.01, "mean_absolute_difference_as_percent_of_the_mean_size": 0.7, "mean_absolute_difference_in_changes_between_members_as_percent_of_their_mean_size": 2.4}, "PBEsol against r²SCAN": {"on_each_member's_sign": {"agree": 2, "disagree": 0}, "on_each_pair's_order": {"agree": 1, "disagree": 0}, "mean_difference": 0.06, "mean_absolute_difference_as_percent_of_the_mean_size": 4.2, "mean_absolute_difference_in_changes_between_members_as_percent_of_their_mean_size": 4.8}}}]}